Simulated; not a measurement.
{"material": "amorphous Si₃N₄", "defect": "interstitial Na", "method": "These results are calculated by density functional theory, in the hybrid HSE06 unless a key names another functional. The film is modelled by 6 periodic cells, with no surface, which were chosen from 32 for a low energy, a wide gap and few dangling bonds. First learned NEP potentials quenched them from the melt at about 20 K/ps and a chosen density, with springs against gas molecules, and the learned PET-MAD-S 1.6 annealed those. r²SCAN then aged each by keeping whichever of over 100 local disturbances lowered it, and r²SCAN+rVV10 relaxed it to zero stress. Plain r²SCAN then relaxed its atoms once more. Each site is a random hollow of a cell. The film only relaxes about the defect, and isn't melted or annealed with it, so an impurity that was there during growth may be bonded otherwise. The search can move the defect by a bond or more, and to another place at each charge. Our plane-wave PAW DFT code relaxed each charge at fixed volume and spin, first in r²SCAN (500 eV) from distorted starts and from the neighbouring charges' structures, and then in HSE06 (450 eV) from the best of those, at Γ. Spin–orbit coupling and zero-point motion are left out. Charged cells have Kumagai and Oba's correction, and vertical levels that of Gake et al., both in our own code, with the film's dielectric constants from perturbation theory in r²SCAN, at Γ in one to three of its cells.", "known_error": "In our tests, mostly on vacancies, H and main-group guests in oxides and nitrides, a site's thermodynamic level in HSE06 moved by 0.05 eV in VASP at the same structures (root mean square), by 0.2 in a cell four times as large, and by 0.2 with 60% more starts, which moved a mean of six sites by 0.1. Most hardly moved, and a few by 1 eV or more. Those starts moved HSE06's vertical levels by 0.4 eV, and formation energies in both HSE06 and r²SCAN by 0.2, apart from two sites in Si₃N₄. Where we compared them, HSE06's gaps of such cells lay from about 1.5 eV under measured ones (SiO₂ and AlN) to about 1 over (Nb₂O₅), so whether a level near an edge is in a real film's gap isn't settled.", "check_against_measurements": "We found no measured level of an identified defect in an amorphous nitride. In HSE06, eleven vertical levels in amorphous oxides were 0.9 eV from measured absorption, photoemission and detrapping energies (root mean square), which misses our bar of 0.6, though an absorption also has the attraction that these leave out. The error in a change was 1.2 eV, against 2.1 for predicting none. HSE06's thermodynamic levels in two silicate glasses failed against redox potentials in melts: under 80% of pairs were in order, and changes were worse than predicting none. A melt compensates each charge and these cells don't, and the errors follow the defect's charge, by about 1 eV for each unit.", "definitions": "A level is the Fermi level at which two relaxed charges are equal in energy, whatever barrier lies between them. A vertical level keeps the atoms of its first charge, and has no attraction between electron and hole. Each method's edges are its own highest filled and lowest empty levels of the same cell with nothing added. They can be tail states, and they and the film's own traps can lie on the miscoordinated atoms that a fast quench leaves. U is the level at which a charge gains an electron less that at which it loses one. It is given only at sites where every carrier is on or beside the defect, and the spin on the Na changes in both steps with no bond between anions made or broken, so its mean needn't be the difference of the mean levels. A carrier counts as spread if under about half of it lies in a sphere of 15 atoms' volume. So small a cell can't hold a shallow, hydrogen-like state. A state with no unpaired electron is spin-restricted. Each method has its own state of each charge, which is the lowest that it found, except that one with a spread carrier has to be 0.7 eV lower to count, and one with a carrier trapped elsewhere 0.5 eV. Charges that weren't tried can be lower, as the film itself can trap further carriers. A bond is any contact within 0.45 Å of the covalent radii's sum that no third atom bridges at over 80°. Formation energies have the Fermi level at the method's own valence edge, and exchange atoms with bcc Na. They leave out what the glass itself gained, where undoing the defect shows a gain. If the Na held all the change, its formal valence would be the charge. An atom's spin or share is that in its Voronoi cell.", "charges_tried": ["+1", "0"], "site": "2 of 6", "place_angstrom": [2.09, 8.6, 5.82], "the_host_cells_atoms_by_number_of_bonds_in_r2scan": {"N": {"2": 1, "3": 60, "4": 3}, "Si": {"4": 46, "5": 2}}, "structure_before_relaxing_made_from_the_r2scan_host": {"lattice_angstrom": [[10.619, -0.158, -0.106], [-0.158, 10.69, -0.141], [-0.106, -0.141, 10.479]], "positions_angstrom": {"N1": [0.55, 4.46, 7.62], "N2": [4.6, 6.64, 1.6], "N3": [0.06, 0.04, 9.48], "N4": [8.17, 7.61, 5.54], "N5": [5.01, 1.41, 7.91], "N6": [9.99, 6.92, 7.73], "N7": [3.79, 0.19, 2.84], "N8": [1.54, 6.43, 2.78], "N9": [5.34, 2.45, 2.53], "N10": [9.63, 4.79, 9.61], "N11": [8.57, 9.39, 0.23], "N12": [2.85, 2.61, 3.83], "N13": [8.96, 4.4, 1.33], "N14": [6.06, 8.9, 1.23], "N15": [9.39, 5.34, 3.94], "N16": [0.97, 1.73, 7.36], "N17": [8.9, 1.53, 7.37], "N18": [7.3, 2.91, 9.3], "N19": [1.65, 4.62, 5.12], "N20": [2.07, 8.1, 8.61], "N21": [0.48, 9.07, 1.73], "N22": [0.34, 3.34, 2.8], "N23": [2.88, 5.61, 7.9], "N24": [4.03, 3.67, 6.18], "N25": [1.42, 6.94, 6.08], "N26": [4.28, 9.87, 5.14], "N27": [3.47, 9.45, 0.34], "N28": [5.15, 1.53, 4.97], "N29": [1.36, 10.52, 4.1], "N30": [-0.05, 8.21, 4.43], "N31": [8.09, 2.64, 3.16], "N32": [10.11, 2.69, 4.92], "N33": [9.4, 1.93, 0.3], "N34": [3.03, 3.09, 8.62], "N35": [6.72, 2.96, 6.47], "N36": [8.3, 8.12, 2.8], "N37": [1.63, 1.11, 1.49], "N38": [6.93, 7.29, 7.66], "N39": [3.98, 5.3, 3.74], "N40": [2.85, 8.22, 4.15], "N41": [4.43, 7.19, 9.51], "N42": [4.89, 9.41, 8.45], "N43": [5.58, 4.73, 8.1], "N44": [5.77, 7.71, 4.06], "N45": [2.2, 6.57, 0.4], "N46": [4.1, 1.62, 0.25], "N47": [9.72, 0.06, 5.54], "N48": [6.36, 5.55, 5.37], "N49": [7.35, 0.08, 9.34], "N50": [6.81, -0.2, 6.52], "N51": [6.74, 5.3, 2.7], "N52": [0.83, 9.57, 6.78], "N53": [9.88, 0.44, 2.74], "N54": [7.0, 0.95, 1.13], "N55": [2.98, 3.95, 1.55], "N56": [4.83, 7.48, 6.45], "N57": [7.17, 5.92, -0.07], "N58": [9.87, 6.99, 0.83], "N59": [8.34, 4.55, 7.32], "N60": [5.41, 4.22, 0.36], "N61": [8.78, 9.35, 7.65], "N62": [2.68, 0.18, 8.81], "N63": [6.59, 10.54, 3.47], "N64": [0.72, 2.88, 10.04], "Si65": [0.19, 9.79, 5.16], "Si66": [4.62, 8.1, 0.63], "Si67": [0.58, 10.62, 2.52], "Si68": [3.36, 0.32, 1.18], "Si69": [1.91, 2.86, 2.38], "Si70": [5.16, 2.37, 6.41], "Si71": [6.01, 0.01, 8.06], "Si72": [3.22, 4.07, 4.69], "Si73": [8.54, 7.73, 7.23], "Si74": [5.89, 0.03, 5.09], "Si75": [6.84, 1.52, 2.72], "Si76": [4.31, 8.19, 5.04], "Si77": [7.69, 1.59, 10.31], "Si78": [8.51, -0.06, 6.72], "Si79": [5.98, 5.63, 1.19], "Si80": [5.6, 5.83, 3.87], "Si81": [3.21, 9.35, 9.07], "Si82": [0.13, 4.29, 4.31], "Si83": [1.45, 7.29, 4.33], "Si84": [6.7, 8.83, 2.92], "Si85": [3.69, 1.57, 9.02], "Si86": [9.71, 1.98, 3.33], "Si87": [8.93, 9.93, 9.21], "Si88": [9.95, 3.58, 0.15], "Si89": [8.23, 4.39, 2.87], "Si90": [1.65, 5.39, 6.66], "Si91": [4.47, 3.08, 1.15], "Si92": [3.94, 4.32, 7.79], "Si93": [1.3, 3.11, 8.44], "Si94": [10.22, 1.64, 6.21], "Si95": [6.99, 10.07, 0.37], "Si96": [4.25, 1.71, 3.57], "Si97": [9.39, 8.5, 1.46], "Si98": [3.05, 5.73, 2.02], "Si99": [9.09, 7.19, 4.14], "Si100": [6.51, 7.19, 5.89], "Si101": [0.37, 1.46, 0.15], "Si102": [1.14, 0.17, 8.07], "Si103": [8.85, 5.76, 0.32], "Si104": [7.93, 2.86, 7.65], "Si105": [2.77, 6.66, 9.3], "Si106": [0.94, 7.31, 1.36], "Si107": [5.31, 7.75, 8.09], "Si108": [6.71, 4.64, 6.7], "Si109": [2.96, 9.94, 4.0], "Si110": [6.38, 4.36, 9.57], "Si111": [0.9, 7.96, 7.35], "Si112": [9.78, 5.19, 8.0], "Na113": [2.09, 8.6, 5.82]}}, "gap_in_hse06_ev": 4.48, "gap_in_r2scan_ev": 3.59, "levels": [{"charges": "+1/0", "above_valence_edge_in_hse06_ev": 3.17, "below_conduction_edge_in_hse06_ev": 1.31, "above_valence_edge_in_r2scan_ev": 2.48, "notes_on_hse06": ["Here a carrier lies mainly on the film's atoms beyond the defect's first neighbours at charge 0, in a trap that the film has anyway or that the defect made."]}], "states_in_hse06": [{"charge": "+1", "unpaired_electrons": 0, "lowest_of_the_charges_tried_at_fermi_levels": "below 3.17 eV", "formation_energy_in_r2scan_ev": -2.24, "correction_included_in_hse06_ev": 0.34, "bonds_of_the_added_Na": "N at 2.28, N at 2.40, N at 2.50, N at 2.64, N at 2.66 Å", "unpaired_electrons_tried_in_either_method": [0], "starts": {"HSE06": 1, "r²SCAN": 7}, "largest_force_ev_per_angstrom": 0.016, "relaxed_positions_of_atoms_that_moved_over_0.15_angstrom": {"Na113": [2.44, 12.09, 5.74]}}, {"charge": "0", "unpaired_electrons": 1, "carriers": "some trapped elsewhere in the film", "lowest_of_the_charges_tried_at_fermi_levels": "above 3.17 eV", "formation_energy_in_r2scan_ev": 0.24, "bonds_of_the_added_Na": "N at 2.28, N at 2.43, N at 2.50, N at 2.59, N at 2.69 Å", "atoms_with_most_spin": [{"atom": "Si95", "spin": 0.54, "from_the_added_atom_angstrom": 6.9, "bonds": "N at 1.76, N at 1.76, N at 1.78, N at 2.13 Å"}], "unpaired_electrons_tried_in_either_method": [1], "starts": {"HSE06": 2, "r²SCAN": 14}, "largest_force_ev_per_angstrom": 0.013, "relaxed_positions_of_atoms_that_moved_over_0.15_angstrom": {"N14": [6.02, 8.82, 1.42], "N42": [4.83, 9.45, 8.31], "N49": [7.44, 0.2, 9.19], "Si95": [6.8, 9.93, 0.3], "Na113": [2.48, 12.05, 5.75]}}]}